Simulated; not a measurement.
{"formula": "Li2MnF6", "space_group": "P-3m1", "property": "magnetic ground state among collinear orders", "method": {"name": "r²SCAN+U (U = 1.7 eV on Mn)", "program": "dft", "known_error": "On oxides and halides with a U in our tests, it told rightly whether a magnet has a net moment or is an antiferromagnet in 158 of 184, missed measured ordered moments by 0.3 μB on average, and gave an order to 10 of 11 that really have none. Its competing phases and elements may have used one too. Put on one zero, their energies agreed within 0.13 meV per atom in nine of ten, but about one magnetic run in fifty ended in another state."}, "notes": ["The moments are spins alone, and a site's is that within a sphere whose radius is about 0.4 of its atom's shortest bond.", "A label such as Mn1 counts that element's sites, in the structure's order.", "In our tests on five chlorides and bromides, the gap in r²SCAN with a U was up to 1.5 eV too narrow. We have tested no fluoride, whose gap may be several eV too narrow."], "caution": "Some of these results are doubtful; see the notes after them.", "structure": {"cell": {"a": 8.462, "c": 4.376}, "sites": [["Li", "6g", 0.3429, 0, 0], ["Mn", "1a", 0, 0, 0], ["Mn", "2d", "1/3", "2/3", 0.492], ["F", "6i", 0.105, 0.895, 0.2182], ["F", "6i", 0.232, 0.768, 0.7281], ["F", "6i", 0.4354, 0.5646, 0.2517]], "relaxed_in": "r²SCAN+U (U = 1.7 eV on Mn)", "starting_structure": "a calculated one from the Materials Project"}, "values": {"magnetic_order": "ferromagnetic", "kind_of_order_is_decided_in_this_method": false, "net_moment_μB_per_formula_unit": 3.0, "magnetisation_T": 0.39, "site_moments_μB": {"Mn1": 2.52, "Mn2": 2.5}, "list_of_orders": [{"order": "spins opposed in all of the Mn1–Mn1 pairs at 4.38 Å, all of the Mn2–Mn2 pairs at 4.89 Å and all of the Mn1–Mn2 pairs at 5.34 Å", "energy_meV_per_magnetic_atom": -0.1}, {"order": "parallel spins", "energy_meV_per_magnetic_atom": 0}, {"order": "spins opposed in all of the Mn1–Mn1 pairs at 4.38 Å, 1/3 of the Mn2–Mn2 pairs at 4.89 Å and 2/3 of the Mn1–Mn2 pairs at 5.34 Å", "energy_meV_per_magnetic_atom": 0.1}]}, "ground_state": {"method": "r²SCAN+U", "program": "dft", "energy_above_hull_meV_per_atom": 32}, "notes_on_the_results": {"notes": ["By their coarse meshes of k-points, the list's energies can be several meV off.", "The lowest orders that were compared lie within 1 meV per magnetic atom of each other, so in this method the crystal would order only below about 10 K, if at all, unless other pairs of spins couple more strongly.", "The crystal lies 32 meV per atom above another structure of this formula, one from the Materials Project in space group P4_2/mnm.", "The magnetic order is undecided, since the lowest states are too close to rank with confidence. One of them has opposed spins and no net moment, and the values are for another.", "No state is clearly lower than this one, of those found from 11 collinear starts. The list's distances and energies, per Mn, are from rougher runs with fewer k-points, on the structure relaxed from parallel spins. With the full k-points, and relaxed only where that promised a gain, the best other state lies 0.1 meV per Mn lower. That is so slight that parallel spins are shown by convention. The gap depends on the order: in r²SCAN+U and on the same k-points, another state, with opposed spins and no net moment, has a gap that is 0.21 eV wider. In the rougher runs, an opposed order at +0.1 meV per Mn has a gap in r²SCAN+U that is 0.27 eV wider than parallel spins'. The list leaves out further states, from +0.1 up."]}}